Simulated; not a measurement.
{"formula": "Dy2O3", "space_group": "P-3m1", "property": "Raman spectrum", "method": {"name": "harmonic modes at Γ, from force constants, Born charges and Raman tensors by perturbation theory in r²SCAN, with Placzek's formula for a powder's areas at 532 nm and 300 K, off resonance", "program": "Our DFT code for the Raman tensors, 0.2.0 for the vibrations, the Born charges and the permittivity for the crystal's structure, with our own scripts for the modes, their symmetries and their areas", "known_error": "In our tests on 40 insulators, half of 110 measured Raman lines were met within 1.4%, and nine in ten within 7%; the line of largest area was the one that is measured strongest in 8 of 10 crystals (whose spectra we took from memory), and no efficiency was set against a measured one."}, "notes": ["Strongest means of largest area. Widths aren't calculated, and a narrow line may stand taller.", "Our tests of these vibrations against measurement had no crystal with a partly filled 4f shell in the core.", "The remaining notes are on the crystal's structure and ground state.", "Dy is calculated as trivalent, with its 4f electrons held in the core, so their moment and levels are left out. Its PAW file is pslibrary's, regenerated with an added f projector that was set by agreement with VASP.", "The gap in r²SCAN is usually too narrow, but the 4f levels that are left out, above all Pr's and Tb's, can really lie inside a wide gap, and make the real one narrower still."], "caution": "Some of these results are doubtful; see the notes after them.", "values": {"lines_allowed_by_symmetry": 4, "strongest_line_cm-1": 515, "strongest_line_percent_of_area": 43, "strongest_line_efficiency_1e-9_per_cm_per_sr": null, "total_efficiency_1e-9_per_cm_per_sr": null, "lines": [{"frequency_cm-1": 107, "symmetry": "Eg", "area_percent_of_strongest": 72, "kinetic_energy_and_motion": "Dy 97%"}, {"frequency_cm-1": 193, "symmetry": "A1g", "area_percent_of_strongest": 19, "kinetic_energy_and_motion": "Dy 98%"}, {"frequency_cm-1": 484, "symmetry": "A1g", "area_percent_of_strongest": 43, "kinetic_energy_and_motion": "O 98%"}, {"frequency_cm-1": 515, "symmetry": "Eg", "area_percent_of_strongest": 100, "kinetic_energy_and_motion": "O 97%"}], "optical_modes_by_where_symmetry_allows_them": {"Raman": "2A1g + 2Eg", "infrared": "2A2u + 2Eu"}, "mean_electronic_permittivity": 4.17}, "measured": ["Measured on Dy2O3 (phase not stated): electronic permittivity 3.42 (optical-region permittivity, evaporated thin film, amorphous or polycrystalline).", "Measured on Dy2O3 (Ia-3): electronic permittivity 3.42 (optical region, evaporated thin film)."], "structure": {"cell": {"a": 3.656, "c": 5.808}, "sites": [["Dy", "2d", "1/3", "2/3", 0.2491], ["O", "1a", 0, 0, 0], ["O", "2d", "1/3", "2/3", 0.6459]], "relaxed_in": "r²SCAN", "starting_structure": "a calculated one from the Open Quantum Materials Database"}, "ground_state": {"method": "r²SCAN", "program": "our DFT code", "energy_above_hull_meV_per_atom": 44, "magnetic_order_without_4f_moments": "none"}, "notes_on_the_results": {"notes": ["The line at 107 cm⁻¹ is 72% as strong as the strongest, so the calculation's error could make them change places.", "For the three strongest lines, the sites with at least 15% of the kinetic energy are: O2 (97%) in the Eg line at 515 cm⁻¹; Dy (97%) in the Eg line at 107 cm⁻¹; O2 (98%) in the A1g line at 484 cm⁻¹. An element's sites are numbered in the structure's order.", "A separate calculation of its harmonic spectrum, by frozen waves, found no imaginary mode at its own wavevectors.", "The structure was relaxed with older ones, and in this build has forces of up to 0.24 eV/Å. The vibrations, the Born charges and the permittivity have the older ones too. That build's file for Dy also holds the 4f electrons in the core, which may make the lines too weak, so their efficiencies have no value. It would give slightly different vibrations and structure, which could change the weaker lines' areas, but all the values are for the printed structure.", "The remaining notes are on the crystal's structure and ground state.", "The crystal lies 44 meV per atom above another structure of this formula, one from the Materials Project in space group Ia-3."]}, "run_times": {"this_property": ["Our DFT code, r²SCAN DFPT Γ-point phonons, permittivity and Born charges with their ground state (5 atoms, 196 k-points, 256-point k-mesh for the field's response in a reduced basis, 864-point k-mesh for the sum of the electric susceptibility): 90 s on 4 vCPUs (AMD EPYC).", "Our DFT code, r²SCAN DFPT Raman tensors and χ⁽²⁾ with their ground state (5 atoms, 75 k-points, further k-points of its own for the field's response): 17 s on 16 vCPUs (Intel Xeon).", "Together these used 11 vCPU-minutes."]}}